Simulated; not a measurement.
{"formula": "RbCePo2", "space_group": "P6_3/mmc", "property": "magnetic ground state among collinear orders", "method": {"name": "r²SCAN+rVV10", "program": "dft", "known_error": "On compounds of Ce, Yb and the actinides in our tests, it told rightly whether a magnet has a net moment or is an antiferromagnet in 29 of 41, and gave moments to 30 of 43 that have no magnetic order."}, "notes": ["The moments are spins alone, and a site's is that within a sphere whose radius is about 0.4 of its atom's shortest bond.", "The values with spin–orbit coupling rest on a further run, with no atom moved and the spins started along c. All the others leave it out. A small change in Ce's spin doesn't show that the coupling matters little.", "Nearly all the compounds of Po from which the hull is built are copies of like elements' compounds, so a missing competing phase is likelier than usual.", "r²SCAN leaves the 4f electron of trivalent Ce at the Fermi level, which can make an insulator a metal. A partly filled 4f shell has several states in r²SCAN, and a calculation can end in one that is up to 0.1 eV per atom above the lowest.", "The moment on Ce is the spin alone, without the orbital moment, which opposes the spin and is usually larger."], "caution": "Some of these results are doubtful; see the notes after them.", "values": {"magnetic_order": "antiferromagnetic", "kind_of_order_is_decided_in_this_method": false, "net_moment_μB_per_formula_unit": 0.0, "site_moments_μB": {"Ce": [1.06, -1.06]}, "with_spin_orbit": {"sizes_of_spin_moments_μB": {"Ce": 1.06}}, "without_it_on_the_same_k_points": {"sizes_of_spin_moments_μB": {"Ce": 1.06}}, "list_of_orders": [{"order": "the ground state's order (spins opposed in 2/3 of the Ce–Ce pairs at 4.73 Å and all at 8.67 Å)", "energy_meV_per_magnetic_atom": -282}, {"order": "spins opposed in 2/3 of the Ce–Ce pairs at 4.73 Å and none at 8.67 Å", "energy_meV_per_magnetic_atom": -282}, {"order": "spins opposed in 2/3 of the Ce–Ce pairs at 4.73 Å and half at 8.67 Å", "energy_meV_per_magnetic_atom": -281}, {"order": "parallel spins", "energy_meV_per_magnetic_atom": 0}]}, "structure": {"cell": {"a": 4.728, "c": 17.349}, "sites": [["Rb", "2c", "1/3", "2/3", 0.25], ["Ce", "2a", 0, 0, 0], ["Po", "4f", "1/3", "2/3", 0.6051]], "relaxed_in": "r²SCAN+rVV10", "starting_structure": "a calculated one, made by putting other elements into a structure from the Materials Project or the Crystallography Open Database, with its cell estimated from like compounds, by learned potentials and a fit to DFT's volumes"}, "ground_state": {"method": "r²SCAN+rVV10", "program": "dft", "energy_above_hull_meV_per_atom": 0}, "notes_on_the_results": {"notes": ["By their coarse meshes of k-points, the list's energies can be several meV off.", "Two compounds that might be among its lowest competing phases, Ce₅Po₃ (structure by analogy, space group Pnma, with 32 atoms in its primitive cell) and Ce₁₀Po₁₉ (structure by analogy, space group P4_2/n, with 58 atoms in its primitive cell), went uncalculated, so the energy above the hull may be too low.", "The magnetic order is undecided, since the states that were compared may fill their orbitals differently. The values are for the one that ends lowest. Spins are opposed in 2/3 of the Ce–Ce pairs at 4.73 Å. The spins form alternating (102) layers, 3.7 Å apart.", "This is the lowest state found from seven collinear starts. The list's distances and energies, per Ce, are from rougher runs with fewer k-points, on the structure relaxed from parallel spins. With the full k-points, this state lies 284 meV per Ce below parallel spins. Relaxing the crystal in its magnetic order failed or led to another order, so its structure is not its own minimum. The list leaves out further states, from 0.0 up. In the list, the state at 0 is a metal.", "In our runs on such 4f spins, the parallel order and the best opposed one mostly lie within a few meV, so a difference this large probably comes from another filling of the 4f orbitals. So the order is in doubt.", "The ground state's band edges weren't searched for again with spin–orbit coupling, so its gap with that may be too wide.", "Beside the open 4f shell of trivalent Ce, the gap in r²SCAN+rVV10 usually opens at the 4f levels, and one of this size was typically a third of HSE06's in our tests."]}}